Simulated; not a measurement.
{"material": "Fm-3m PtSn₂(111) on Pnma TiB(101)", "family": "joints between two conductors", "design": {"substrate": "TiB", "film": "PtSn2", "fit": 1}, "method": "One abrupt interface between two stoichiometric slabs in vacuum, at 0 K, with the film strained to the substrate. Indices are on the axes of each space group's standard setting. Each crystal was relaxed beforehand in r²SCAN+rVV10 in VASP. The learned potential PET-MAD ranked its faces and endings, and with D3 chose the arrangement, and but for magnetic metals and some other magnets set the film's thinning and inner displacements and each slab's far face, which DFT holds as they are. r²SCAN+rVV10 in our DFT code (PAW, 480 eV, dipole correction) relaxed up to 6 Å on each side of the interface, and the same atoms of each slab alone, for up to three pairs of endings. The values are those of the pair with the highest work of separation less the cost of its two cuts, which is the potential's less what the bare slabs gain in DFT.", "check_against_measurements": {"summary": "The works were compared with published values for 30 pairs. The 6 pairs of solid elements, whose values rest on estimated surface energies, were 0.27 J/m² off (root mean square), but the 24 of a metal on a carbide, nitride or boride, mostly measured as liquid drops and then raised by 28% (the median by which the solid metals' calculated surface energies exceed their liquids' measured surface tensions), were 1.3 J/m² too high on average, and their differences hardly beat predicting none (1.15 against 1.26 J/m²). The work functions of 41 faces, nearly all of elements, were 0.31 eV off, and 0.11 eV too low on average. Works between other compounds, and the distance, are unchecked. About a fifth of the library was added after this comparison: most of its magnets, ordered alloys and semimetals, every crystal of over 24 atoms, and those with Pr, Nd or a noble gas.", "properties": {"work of separation": {"bar": "missed, with an error in a change of 1.18 J/m², against a bar of 0.45 and 1.44 for predicting no change", "least_change_taken_as_resolved": "1.45 J/m²"}, "contact potential": {"bar": "missed, with an error in a change of 0.41 eV, against a bar of 0.30 and 0.82 for predicting no change", "least_change_taken_as_resolved": "0.45 eV"}}}, "warnings": ["Nothing tests how far the two crystals would react in time, or whether this interface could be grown. Other faces, endings or oxygen contents can give very different values."], "caution": "Some of these results are doubtful; see the notes after them.", "substrate": {"formula": "TiB", "space_group": "Pnma", "lattice_lengths_A": [6.101, 3.047, 4.554], "face": "(101)", "cells_in_the_ending": 1, "outer_planes_before_relaxing": "Ti, Ti at 0.4 Å, TiB at 1.4 Å, B at 1.8 Å", "on_the_relaxed_bare_face": "each element's outermost atom lies at a depth of 0.0 Å for Ti and 1.5 Å for B", "bare_work_function_eV": 3.9}, "film": {"formula": "PtSn2", "space_group": "Fm-3m", "lattice_lengths_A": [6.455, 6.455, 6.455], "face": "(111)", "cells_in_the_ending": 1, "outer_planes_before_relaxing": "Sn, Pt at 0.9 Å, Sn at 1.9 Å", "on_the_relaxed_bare_face": "each element's outermost atom lies at a depth of 0.0 Å for Sn and 1.1 Å for Pt", "note": "The lattice lengths are the unstrained crystal's, and the bare levels the strained film's.", "bare_work_function_eV": 4.31}, "fit": "4 cells of PtSn₂(111) on 3 of TiB(101), with [1-21] along [10-1], in 69.6 Å² and 144 atoms; the film is strained by +0.1% and −3.7% in the plane and +2.6% along its normal", "values": {"work_of_separation_J_per_m2": 2.99, "shortest_distance_across_A": 2.37, "contact_potential_eV": 0.41}, "standard_errors": {}, "definitions": {"work_of_separation_J_per_m2": "The energy to part the interface into two relaxed slabs, with the film still strained.", "shortest_distance_across_A": "The shortest distance between an atom of the substrate and one of the film.", "contact_potential_eV": "The film's work function less the substrate's, on the bare faces that join."}, "search": ["the learned potential PET-MAD, with D3's dispersion, relaxed 48 placings of 3 pairs of endings, and has a work of separation of 3.36 J/m² for this one", "TiB ends, before relaxing and in one cell of its face, in Ti, Ti at 0.4 Å, TiB at 1.4 Å, B at 1.8 Å", "PtSn₂ ends, before relaxing and in one cell of its face, in Sn, Pt at 0.9 Å, Sn at 1.9 Å"], "other_endings": ["in the same DFT with TiB ending in Ti, TiB at 1.0 Å, B at 1.4 Å, B₂ at 2.0 Å, which ranks 0.38 J/m² behind: contact potential +1.07 eV and work of separation 2.72 J/m², with a bare work function of 3.24 eV for TiB and Sn–B nearest across (its joined cell's furthest atom, of Sn, moved 1.14 Å; less sure, for the start of a reaction or of mixing)", "in the same DFT with TiB ending in TiB, B at 0.5 Å, B₂ at 1.1 Å, Ti at 1.5 Å, which ranks 0.88 J/m² behind: contact potential +0.24 eV and work of separation 2.08 J/m², with a bare work function of 4.07 eV for TiB and Sn–B nearest across (its joined cell's furthest atom, of Pt, moved 0.59 Å)"], "bonding": "shortest distance across 2.37 Å (Pt–B, the film's atom first); contacts within 1.17 times their covalent radii and 0.7 Å of both atoms' shortest: Pt–B 1.4 per nm² at 2.37 Å, Pt–Ti 12.9 per nm² at 2.72–3.32 Å, Sn–Ti 21.6 per nm² at 2.72–3.32 Å", "structure": {"cell_A": [[0.0, 7.613, 0.0], [-9.142, 0.0, 0.0], [0.0, 0.0, 43.2]], "symbols": "Ti B B B B Ti Ti Ti Ti B B B B Ti Ti Ti Ti B B B B Ti Ti Ti Ti B B B B Ti Ti Ti Ti B B B B Ti Ti Ti Ti B B B B Ti Ti Ti Ti B B B B Ti Ti Ti Ti B B B B Ti Ti Ti Ti B B B B Ti Ti Ti Ti B B B B Ti Ti Ti Ti B B B B Ti Ti Ti Ti B B B B Ti Ti Ti Sn Pt Sn Sn Pt Sn Sn Pt Sn Sn Pt Sn Sn Pt Sn Sn Pt Sn Sn Pt Sn Sn Pt Sn Sn Pt Sn Sn Pt Sn Sn Pt Sn Sn Pt Sn Sn Pt Sn Sn Pt Sn Sn Pt Sn Sn Pt Sn", "substrate_atoms": 96, "positions_from_the_learned_potential_A": [[-3.81, 3.84, 7.27], [-5.34, 2.25, 7.59], [-3.81, 6.13, 7.83], [-5.33, 5.42, 8.04], [-3.81, 1.85, 8.3], [-5.33, 0.08, 8.49], [-5.34, 3.24, 9.6], [-3.81, 5.58, 9.97], [-3.81, 1.1, 10.79], [-5.33, 6.95, 11.06], [-3.81, 3.41, 11.32], [-5.33, 2.57, 11.82], [-3.81, 6.7, 12.01], [-5.33, 4.91, 12.27], [-5.33, 0.44, 13.16], [-3.81, 2.84, 13.57], [-3.81, 5.98, 14.46], [-5.33, 4.21, 14.71], [-3.81, 0.7, 14.93], [-5.33, 7.47, 15.43], [-3.81, 3.96, 15.66], [-5.33, 2.19, 15.91], [-5.33, 5.31, 16.81], [-3.81, 0.09, 17.18], [-3.81, 3.26, 18.11], [-5.33, 1.48, 18.31], [-3.81, 5.57, 18.58], [-5.32, 4.74, 19.13], [-3.81, 1.24, 19.22], [-5.34, 7.07, 19.48], [-5.33, 2.52, 20.39], [-3.81, 5.11, 20.88], [-0.77, 3.84, 7.27], [-2.29, 2.25, 7.59], [-0.76, 6.13, 7.83], [-2.29, 5.42, 8.04], [-0.76, 1.85, 8.3], [-2.29, 0.08, 8.49], [-2.29, 3.24, 9.6], [-0.76, 5.58, 9.97], [-0.76, 1.1, 10.79], [-2.29, 6.95, 11.06], [-0.76, 3.41, 11.32], [-2.29, 2.57, 11.82], [-0.76, 6.7, 12.01], [-2.29, 4.91, 12.27], [-2.29, 0.44, 13.16], [-0.76, 2.84, 13.57], [-0.76, 5.98, 14.46], [-2.29, 4.21, 14.71], [-0.76, 0.7, 14.93], [-2.29, 7.47, 15.43], [-0.76, 3.96, 15.66], [-2.29, 2.19, 15.91], [-2.29, 5.31, 16.81], [-0.75, 0.08, 17.18], [-0.76, 3.26, 18.11], [-2.28, 1.48, 18.31], [-0.76, 5.57, 18.58], [-2.29, 4.74, 19.13], [-0.76, 1.24, 19.17], [-2.27, 7.07, 19.48], [-2.28, 2.52, 20.4], [-0.77, 4.87, 20.81], [-6.86, 3.84, 7.27], [-8.38, 2.25, 7.59], [-6.86, 6.13, 7.83], [-8.38, 5.42, 8.04], [-6.86, 1.85, 8.3], [-8.38, 0.08, 8.49], [-8.38, 3.24, 9.6], [-6.86, 5.58, 9.97], [-6.86, 1.1, 10.79], [-8.38, 6.95, 11.06], [-6.86, 3.41, 11.32], [-8.38, 2.57, 11.82], [-6.86, 6.7, 12.01], [-8.38, 4.91, 12.27], [-8.38, 0.44, 13.16], [-6.86, 2.84, 13.57], [-6.86, 5.98, 14.46], [-8.38, 4.21, 14.71], [-6.86, 0.7, 14.93], [-8.38, 7.47, 15.43], [-6.86, 3.96, 15.66], [-8.38, 2.19, 15.9], [-8.38, 5.3, 16.81], [-6.86, 0.08, 17.18], [-6.85, 3.26, 18.11], [-8.38, 1.47, 18.3], [-6.86, 5.57, 18.58], [-8.38, 4.74, 19.09], [-6.86, 1.24, 19.17], [-8.38, 7.06, 19.59], [-8.38, 2.44, 20.39], [-6.84, 4.87, 20.81], [-3.81, 6.06, 35.93], [-3.81, 1.0, 34.79], [-6.09, 7.38, 33.96], [-3.81, 0.97, 32.06], [-6.09, 7.33, 31.09], [-3.81, 6.09, 30.11], [-6.09, 7.31, 28.26], [-3.81, 6.06, 27.44], [-3.8, 0.83, 26.17], [-3.8, 6.54, 23.74], [-3.81, 0.49, 21.48], [-6.5, 7.44, 22.01], [-8.38, 6.06, 35.93], [-8.38, 1.0, 34.79], [-1.52, 7.38, 33.96], [-8.38, 0.97, 32.06], [-1.52, 7.33, 31.09], [-8.38, 6.09, 30.11], [-1.52, 7.31, 28.26], [-8.38, 6.03, 27.27], [-8.38, 1.03, 26.38], [-8.38, 6.12, 24.48], [-8.38, 1.06, 23.56], [-1.12, 7.45, 22.01], [-6.09, 2.25, 35.93], [-6.09, 4.8, 34.79], [-8.38, 3.57, 33.96], [-6.09, 4.78, 32.06], [-8.38, 3.53, 31.09], [-6.09, 2.28, 30.11], [-8.38, 3.51, 28.26], [-6.08, 2.28, 27.31], [-5.96, 4.88, 26.2], [-6.05, 2.22, 24.52], [-6.0, 4.93, 23.41], [-8.37, 3.65, 22.86], [-1.52, 2.25, 35.93], [-1.52, 4.8, 34.79], [-3.81, 3.57, 33.96], [-1.52, 4.78, 32.06], [-3.81, 3.53, 31.09], [-1.52, 2.28, 30.11], [-3.81, 3.51, 28.26], [-1.54, 2.28, 27.3], [-1.65, 4.88, 26.2], [-1.56, 2.23, 24.51], [-1.61, 4.93, 23.41], [-3.81, 3.09, 22.85]], "relaxed_positions_A": [[-3.81, 3.84, 7.27], [-5.34, 2.25, 7.59], [-3.81, 6.13, 7.83], [-5.33, 5.42, 8.04], [-3.81, 1.85, 8.3], [-5.33, 0.08, 8.49], [-5.34, 3.24, 9.6], [-3.81, 5.58, 9.97], [-3.81, 1.1, 10.79], [-5.33, 6.95, 11.06], [-3.81, 3.41, 11.32], [-5.33, 2.57, 11.82], [-3.81, 6.7, 12.01], [-5.33, 4.91, 12.27], [-5.33, 0.44, 13.16], [-3.81, 2.84, 13.57], [-3.81, 5.98, 14.46], [-5.33, 4.21, 14.71], [-3.81, 0.7, 14.93], [-5.33, 7.47, 15.44], [-3.81, 3.96, 15.66], [-5.33, 2.19, 15.93], [-5.33, 5.32, 16.82], [-3.81, 0.12, 17.2], [-3.81, 3.29, 18.13], [-5.33, 1.51, 18.34], [-3.81, 5.6, 18.6], [-5.32, 4.79, 19.14], [-3.81, 1.27, 19.25], [-5.35, 7.11, 19.51], [-5.33, 2.56, 20.43], [-3.81, 5.13, 20.9], [-0.77, 3.84, 7.27], [-2.29, 2.25, 7.59], [-0.76, 6.13, 7.83], [-2.29, 5.42, 8.04], [-0.76, 1.85, 8.3], [-2.29, 0.08, 8.49], [-2.29, 3.24, 9.6], [-0.76, 5.58, 9.97], [-0.76, 1.1, 10.79], [-2.29, 6.95, 11.06], [-0.76, 3.41, 11.32], [-2.29, 2.57, 11.82], [-0.76, 6.7, 12.01], [-2.29, 4.91, 12.27], [-2.29, 0.44, 13.16], [-0.76, 2.84, 13.57], [-0.76, 5.98, 14.46], [-2.29, 4.21, 14.71], [-0.76, 0.7, 14.93], [-2.29, 7.47, 15.44], [-0.76, 3.96, 15.66], [-2.29, 2.19, 15.93], [-2.29, 5.32, 16.82], [-0.76, 0.1, 17.2], [-0.77, 3.28, 18.12], [-2.29, 1.51, 18.34], [-0.76, 5.59, 18.59], [-2.3, 4.79, 19.14], [-0.76, 1.26, 19.2], [-2.27, 7.11, 19.51], [-2.29, 2.56, 20.43], [-0.76, 4.89, 20.82], [-6.86, 3.84, 7.27], [-8.38, 2.25, 7.59], [-6.86, 6.13, 7.83], [-8.38, 5.42, 8.04], [-6.86, 1.85, 8.3], [-8.38, 0.08, 8.49], [-8.38, 3.24, 9.6], [-6.86, 5.58, 9.97], [-6.86, 1.1, 10.79], [-8.38, 6.95, 11.06], [-6.86, 3.41, 11.32], [-8.38, 2.57, 11.82], [-6.86, 6.7, 12.01], [-8.38, 4.91, 12.27], [-8.38, 0.44, 13.16], [-6.86, 2.84, 13.57], [-6.86, 5.98, 14.46], [-8.38, 4.21, 14.71], [-6.86, 0.7, 14.93], [-8.38, 7.47, 15.44], [-6.86, 3.96, 15.66], [-8.38, 2.19, 15.92], [-8.38, 5.32, 16.82], [-6.86, 0.1, 17.2], [-6.85, 3.28, 18.12], [-8.38, 1.49, 18.32], [-6.86, 5.59, 18.59], [-8.38, 4.78, 19.11], [-6.86, 1.26, 19.2], [-8.38, 7.09, 19.59], [-8.38, 2.44, 20.42], [-6.85, 4.89, 20.82], [-3.81, 6.05, 36.01], [-3.81, 0.98, 34.87], [-6.09, 7.36, 34.04], [-3.81, 0.96, 32.14], [-6.09, 7.32, 31.17], [-3.81, 6.08, 30.19], [-6.09, 7.3, 28.34], [-3.81, 6.06, 27.54], [-3.81, 0.77, 26.15], [-3.81, 6.51, 23.72], [-3.81, 0.52, 21.51], [-6.51, 7.51, 22.02], [-8.38, 6.05, 36.01], [-8.38, 0.98, 34.87], [-1.52, 7.36, 34.04], [-8.38, 0.96, 32.14], [-1.52, 7.32, 31.17], [-8.38, 6.08, 30.19], [-1.52, 7.3, 28.34], [-8.38, 6.01, 27.32], [-8.38, 1.02, 26.44], [-8.38, 6.07, 24.52], [-8.38, 1.04, 23.65], [-1.11, 7.51, 22.02], [-6.09, 2.24, 36.01], [-6.09, 4.79, 34.87], [-8.38, 3.56, 34.04], [-6.09, 4.77, 32.14], [-8.38, 3.52, 31.17], [-6.09, 2.27, 30.19], [-8.38, 3.5, 28.34], [-6.09, 2.29, 27.43], [-5.93, 4.88, 26.23], [-6.04, 2.21, 24.63], [-5.98, 4.88, 23.4], [-8.38, 3.61, 22.88], [-1.52, 2.24, 36.01], [-1.52, 4.79, 34.87], [-3.81, 3.56, 34.04], [-1.52, 4.77, 32.14], [-3.81, 3.52, 31.17], [-1.52, 2.27, 30.19], [-3.81, 3.5, 28.34], [-1.52, 2.29, 27.43], [-1.68, 4.88, 26.23], [-1.58, 2.21, 24.63], [-1.63, 4.88, 23.4], [-3.81, 3.07, 22.85]], "largest_force_eV_per_A": 0.05}, "notes_on_the_results": {"warnings": ["The joined cell has rearranged, moving an atom of Pt in PtSn₂ by 2.1 Å, and another search could end elsewhere."]}, "run_times": ["structure search with the learned potential PET-MAD and D3 (144 atoms): 298 s on 16 vCPUs (AMD EPYC).", "r²SCAN+rVV10 relaxation of a slab in our DFT code, 6 runs (48 to 144 atoms): 64 to 449 s each on 16 vCPUs (AMD EPYC, Intel Xeon).", "r²SCAN+rVV10 single point of a slab in our DFT code, 6 runs (48 to 144 atoms): 66 to 479 s each on 16 vCPUs (AMD EPYC).", "r²SCAN+rVV10 relaxation of a slab in our DFT code (96 atoms): 178 s on 16 vCPUs (AMD EPYC).", "r²SCAN+rVV10 single point of a slab in our DFT code (96 atoms): 307 s on 16 vCPUs (AMD EPYC)."]}